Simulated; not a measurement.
{"material": "amorphous P₂Si₂O₉ on Ge₇Sn", "family": "amorphous insulators on silicon, germanium and other cubic channels", "design": {"channel": "Ge7Sn", "host": "Si", "guest": "P", "share": 0.5, "nitrogen": 0}, "what": "one periodic stack of amorphous P₂Si₂O₉ and Ge₇Sn(001), with two interfaces", "formula": "Sn12Ge76O115P22Si22", "method": "A stack is periodic, with two abrupt interfaces on Ge₇Sn(001), and has no native oxide, interlayer, hydrogen or fixed charge. The insulator has just enough extra anions to take the electrons of the faces' cut bonds. The channel is an unstrained, ordered cell of eight atoms, and not a random alloy. The insulator was melted and quenched between the faces by the learned potential PET-MAD, with every mass set to 25 u, under restraints that keep the channel whole, its back bonds free of anions, the anions apart and the film unpolarised. Then r²SCAN relaxed it for up to about eight steps at one k-point, with the channel's inner planes held, and lined up the two sides by the potentials at their atoms. The insulator's edges are medians over 6 cells of the glass alone, which PET-MAD quenched and r²SCAN relaxed. They are from PBE0 with 1/ε∞ of exact exchange, in one snapshot of PET-MAD's zero-point and 300 K vibrations. The channel's edges are HSE06's at r²SCAN's lattice, with the valence edge raised as spin–orbit coupling raises r²SCAN's. The code is our DFT code, but for the channel's lattice and spin–orbit shift and the glass's ε∞, which are VASP's.", "check_against_measurements": {"summary": "This method failed its check, against internal photoemission from one group on 12 channels and photoemission from seven groups on silicon. Between channels, a change in the insulator's conduction edge over the channel's valence edge was 0.68 eV off (root mean square), where 0.5 was allowed and predicting no change gives 0.70. A change of insulator was 0.69 eV off for electrons, against 0.64, and 0.87 for holes, against 0.92. Without silica, both were about twice as far off as predicting no change. Against internal photoemission, the conduction edges of insulators other than silica lay 0.5 eV too low on silicon, on average, and 0.5 eV too high on germanium. Barriers for holes were 0.7 eV too high on average, and Al₂O₃'s and HfO₂'s on silicon 0.9 to 2.3 eV too high. Nine of the alloy channels weren't compared, SiGe among them. The channel's gap, which the barrier for electrons subtracts, is unchecked, as are the density, the permittivity and the bonds.", "properties": {}}, "caveats": ["The potential feels no long-range field, and it sets where the ions near the interface end up, and so the interface's dipole. Melting eight pairs again in r²SCAN moved their mean barriers by up to 0.7 eV, and the standard errors leave that out.", "A stack has a gap if r²SCAN gives it over 0.3 eV at its one k-point. The others are averaged in, and the mean is unsound if they are the majority.", "By our own rule, a cell is partly crystallised if its cations' strongest Bragg peak is over half a perfect crystal's. Glassy ones have 0.15 to 0.4 of it, and some lie between.", "The hybrid's gaps of these glasses can miss those of real films by about 2 eV either way. Silica's is 9.9 eV against a measured 8.9 (Afanas'ev and Stesmans, 2000)."], "caution": "Some of these results are doubtful; see the notes after them.", "this_stack": {"electron_barrier_ev": null, "hole_barrier_ev": null, "r2scan_gap_at_one_k_point_ev": 0.075}, "mean_of_all_stacks": {"electron_barrier_ev": null, "hole_barrier_ev": null, "percent_with_a_gap": 40.0}, "partly_crystallised": false, "strongest_bragg_peak_of_the_cations": 0.231, "mean_atom_of_the_channel_faces": {"bonds_to_insulator_anions": 2.188, "bonds_to_insulator_cations": 0.0, "bonds_along_the_face": 0.0, "share_with_under_four_bonds": 0.0}, "largest_force_left_ev_angstrom": 0.098, "quench_ps": 13.8, "structure_from_learned_potential": {"lattice_angstrom": [[11.592, 0.0, 0.0], [0.0, 11.592, 0.0], [0.0, 0.0, 34.239]], "sites_fractional": [["Ge", 0.0038, 0.9661, 0.4247], ["Ge", 0.2378, 0.2326, 0.4232], ["Ge", 0.9947, 0.4796, 0.4202], ["Ge", 0.2436, 0.7799, 0.4243], ["Ge", 0.482, 0.9191, 0.4392], ["Ge", 0.7772, 0.2932, 0.4307], ["Ge", 0.525, 0.4952, 0.4412], ["Ge", 0.7842, 0.7866, 0.4229], ["Ge", 0.1255, 0.3661, 0.3802], ["Sn", 0.4035, 0.1039, 0.3895], ["Ge", 0.1273, 0.8777, 0.3749], ["Sn", 0.3549, 0.5999, 0.4004], ["Ge", 0.6286, 0.3841, 0.3862], ["Sn", 0.8734, 0.1237, 0.3899], ["Ge", 0.6257, 0.8759, 0.3824], ["Sn", 0.8712, 0.6224, 0.3804], ["Ge", 0.9978, 0.2461, 0.3398], ["Ge", 0.2552, 0.0046, 0.3381], ["Ge", 0.0021, 0.7511, 0.3373], ["Ge", 0.25, 0.4942, 0.3409], ["Ge", 0.5048, 0.2547, 0.3421], ["Ge", 0.7473, 0.002, 0.3403], ["Ge", 0.494, 0.7389, 0.344], ["Ge", 0.7422, 0.4949, 0.3378], ["Ge", 0.125, 0.125, 0.2976], ["Ge", 0.375, 0.375, 0.2976], ["Ge", 0.125, 0.625, 0.2976], ["Ge", 0.375, 0.875, 0.2976], ["Ge", 0.625, 0.125, 0.2976], ["Ge", 0.875, 0.375, 0.2976], ["Ge", 0.625, 0.625, 0.2976], ["Ge", 0.875, 0.875, 0.2976], ["Ge", 0.0041, 0.9959, 0.2567], ["Ge", 0.2459, 0.2541, 0.2567], ["Ge", 0.0041, 0.4959, 0.2567], ["Ge", 0.2459, 0.7541, 0.2567], ["Ge", 0.5041, 0.9959, 0.2567], ["Ge", 0.7459, 0.2541, 0.2567], ["Ge", 0.5041, 0.4959, 0.2567], ["Ge", 0.7459, 0.7541, 0.2567], ["Ge", 0.125, 0.375, 0.213], ["Sn", 0.375, 0.125, 0.213], ["Ge", 0.125, 0.875, 0.213], ["Sn", 0.375, 0.625, 0.213], ["Ge", 0.625, 0.375, 0.213], ["Sn", 0.875, 0.125, 0.213], ["Ge", 0.625, 0.875, 0.213], ["Sn", 0.875, 0.625, 0.213], ["Ge", 0.0041, 0.2541, 0.1693], ["Ge", 0.2459, 0.9959, 0.1693], ["Ge", 0.0041, 0.7541, 0.1693], ["Ge", 0.2459, 0.4959, 0.1693], ["Ge", 0.5041, 0.2541, 0.1693], ["Ge", 0.7459, 0.9959, 0.1693], ["Ge", 0.5041, 0.7541, 0.1693], ["Ge", 0.7459, 0.4959, 0.1693], ["Ge", 0.125, 0.125, 0.1284], ["Ge", 0.375, 0.375, 0.1284], ["Ge", 0.125, 0.625, 0.1284], ["Ge", 0.375, 0.875, 0.1284], ["Ge", 0.625, 0.125, 0.1284], ["Ge", 0.875, 0.375, 0.1284], ["Ge", 0.625, 0.625, 0.1284], ["Ge", 0.875, 0.875, 0.1284], ["Ge", 0.0036, 0.9991, 0.086], ["Ge", 0.2468, 0.2542, 0.0866], ["Ge", 0.0083, 0.4921, 0.091], ["Ge", 0.2609, 0.741, 0.0885], ["Ge", 0.5049, 0.0043, 0.0874], ["Ge", 0.7535, 0.2447, 0.0874], ["Ge", 0.5065, 0.4945, 0.0865], ["Ge", 0.7441, 0.762, 0.0856], ["Ge", 0.1108, 0.3646, 0.0462], ["Sn", 0.3939, 0.1463, 0.0424], ["Ge", 0.1449, 0.8747, 0.0509], ["Sn", 0.3868, 0.6171, 0.0375], ["Ge", 0.642, 0.3811, 0.0469], ["Sn", 0.8475, 0.0938, 0.0387], ["Ge", 0.628, 0.8964, 0.0409], ["Sn", 0.9104, 0.6523, 0.0508], ["Ge", 0.9549, 0.272, 0.0049], ["Ge", 0.2865, 0.9791, 0.0091], ["Ge", 0.0711, 0.7574, 0.9972], ["Ge", 0.2097, 0.5102, 0.0063], ["Ge", 0.542, 0.2622, 0.9964], ["Ge", 0.6671, 0.0132, 0.9741], ["Ge", 0.4922, 0.7835, 0.9999], ["Ge", 0.7915, 0.4984, 0.0146], ["O", 0.028, 0.6156, 0.9129], ["O", 0.2294, 0.3603, 0.7174], ["Si", 0.9052, 0.2144, 0.8457], ["O", 0.4236, 0.1021, 0.7647], ["O", 0.6873, 0.4154, 0.7015], ["O", 0.46, 0.7013, 0.6524], ["O", 0.5148, 0.206, 0.4385], ["O", 0.3304, 0.3129, 0.4559], ["O", 0.6683, 0.5762, 0.911], ["P", 0.6547, 0.2521, 0.8678], ["O", 0.6905, 0.3511, 0.8964], ["P", 0.0085, 0.5042, 0.8947], ["Si", 0.2492, 0.0822, 0.9262], ["O", 0.1446, 0.6533, 0.6772], ["Si", 0.5972, 0.4502, 0.8194], ["P", 0.0469, 0.6275, 0.6431], ["O", 0.9996, 0.6063, 0.7273], ["P", 0.9822, 0.9809, 0.8163], ["O", 0.9278, 0.8015, 0.9847], ["O", 0.3896, 0.8892, 0.9848], ["Si", 0.6564, 0.4012, 0.6556], ["O", 0.4835, 0.5101, 0.8395], ["P", 0.4516, 0.2723, 0.4697], ["O", 0.9171, 0.8473, 0.4368], ["P", 0.9929, 0.2026, 0.6913], ["O", 0.5172, 0.1323, 0.6993], ["O", 0.1835, 0.9742, 0.9065], ["O", 0.7666, 0.406, 0.6276], ["O", 0.2752, 0.0425, 0.5099], ["Si", 0.1185, 0.8548, 0.9162], ["O", 0.2896, 0.4186, 0.8592], ["O", 0.2645, 0.0898, 0.7119], ["O", 0.9849, 0.515, 0.6609], ["P", 0.4893, 0.1978, 0.6615], ["O", 0.5959, 0.312, 0.8323], ["O", 0.112, 0.554, 0.6121], ["O", 0.0864, 0.8022, 0.7273], ["O", 0.85, 0.9991, 0.6352], ["O", 0.7651, 0.5931, 0.7394], ["O", 0.3879, 0.8078, 0.8961], ["O", 0.9129, 0.3322, 0.8213], ["O", 0.5123, 0.387, 0.4802], ["O", 0.1902, 0.3729, 0.6424], ["O", 0.1789, 0.5569, 0.5163], ["O", 0.0683, 0.4017, 0.9164], ["O", 0.322, 0.6356, 0.856], ["O", 0.1737, 0.7234, 0.4667], ["P", 0.6131, 0.7133, 0.481], ["O", 0.0455, 0.2281, 0.7319], ["O", 0.7901, 0.3598, 0.5521], ["O", 0.1112, 0.9564, 0.8312], ["O", 0.2103, 0.6315, 0.7481], ["Si", 0.0599, 0.4231, 0.6326], ["O", 0.6328, 0.1582, 0.7623], ["O", 0.7093, 0.5035, 0.8411], ["O", 0.9653, 0.1151, 0.819], ["O", 0.2384, 0.529, 0.4425], ["O", 0.8992, 0.9171, 0.705], ["Si", 0.9651, 0.8587, 0.7414], ["O", 0.8711, 0.3922, 0.9875], ["O", 0.7795, 0.7614, 0.929], ["P", 0.4386, 0.7177, 0.5349], ["O", 0.304, 0.0558, 0.8447], ["O", 0.5193, 0.7672, 0.4548], ["O", 0.7664, 0.1902, 0.8539], ["P", 0.3726, 0.5101, 0.8655], ["O", 0.4351, 0.1989, 0.5076], ["O", 0.9782, 0.3733, 0.5971], ["P", 0.5217, 0.189, 0.7452], ["O", 0.6499, 0.1682, 0.9769], ["O", 0.4678, 0.3341, 0.9527], ["P", 0.4158, 0.7743, 0.6162], ["O", 0.7315, 0.7688, 0.4731], ["O", 0.725, 0.597, 0.9825], ["O", 0.9937, 0.9647, 0.7712], ["O", 0.2797, 0.4483, 0.9608], ["O", 0.4722, 0.5323, 0.9809], ["O", 0.8976, 0.9129, 0.8373], ["Si", 0.9985, 0.4385, 0.8102], ["O", 0.4564, 0.693, 0.5814], ["O", 0.6661, 0.0241, 0.5968], ["O", 0.7377, 0.3009, 0.4829], ["O", 0.3858, 0.8324, 0.53], ["O", 0.5855, 0.7347, 0.5243], ["P", 0.931, 0.0771, 0.5222], ["O", 0.1892, 0.2018, 0.9118], ["O", 0.4602, 0.0403, 0.5594], ["P", 0.4976, 0.0291, 0.8974], ["O", 0.07, 0.0781, 0.5265], ["O", 0.2519, 0.9835, 0.7768], ["Si", 0.2896, 0.3791, 0.675], ["Si", 0.0646, 0.2603, 0.919], ["O", 0.3806, 0.2722, 0.6631], ["O", 0.5786, 0.9863, 0.9311], ["O", 0.2238, 0.0681, 0.9726], ["P", 0.7721, 0.2568, 0.5231], ["O", 0.4758, 0.1056, 0.63], ["P", 0.1196, 0.6698, 0.7218], ["Si", 0.5284, 0.009, 0.5987], ["O", 0.9715, 0.2192, 0.8864], ["O", 0.0495, 0.49, 0.8512], ["O", 0.4996, 0.994, 0.4837], ["O", 0.546, 0.5899, 0.7121], ["P", 0.1577, 0.0653, 0.4908], ["O", 0.0212, 0.224, 0.9615], ["O", 0.906, 0.2113, 0.5216], ["O", 0.3617, 0.498, 0.6753], ["Si", 0.7389, 0.4834, 0.8866], ["O", 0.5741, 0.1735, 0.8888], ["P", 0.2933, 0.0973, 0.7531], ["Si", 0.6841, 0.6716, 0.9458], ["Si", 0.1556, 0.3007, 0.7511], ["Si", 0.8722, 0.855, 0.9445], ["O", 0.2915, 0.8372, 0.8284], ["P", 0.2455, 0.9666, 0.8224], ["O", 0.2303, 0.2015, 0.7745], ["O", 0.8058, 0.9766, 0.9541], ["O", 0.978, 0.7299, 0.6354], ["O", 0.4698, 0.3046, 0.741], ["O", 0.0925, 0.6043, 0.9953], ["O", 0.1534, 0.1776, 0.4674], ["O", 0.6994, 0.1633, 0.5386], ["Si", 0.909, 0.024, 0.6759], ["O", 0.9208, 0.5414, 0.7927], ["O", 0.4122, 0.6124, 0.513], ["O", 0.8755, 0.4718, 0.8939], ["O", 0.0996, 0.3892, 0.7822], ["O", 0.1137, 0.9659, 0.4659], ["O", 0.3898, 0.0863, 0.9201], ["Si", 0.4785, 0.5733, 0.6707], ["O", 0.0348, 0.5566, 0.4624], ["O", 0.9019, 0.3751, 0.4406], ["O", 0.3313, 0.8981, 0.4388], ["O", 0.6253, 0.585, 0.4688], ["O", 0.5699, 0.7443, 0.9571], ["O", 0.8865, 0.028, 0.5615], ["P", 0.4112, 0.4562, 0.9524], ["O", 0.0412, 0.0859, 0.6734], ["Si", 0.4197, 0.0566, 0.5152], ["O", 0.8913, 0.0194, 0.4868], ["O", 0.5941, 0.2729, 0.6499], ["O", 0.9975, 0.3048, 0.6655], ["O", 0.8245, 0.2012, 0.6063], ["O", 0.9805, 0.8744, 0.9148], ["Si", 0.8447, 0.3365, 0.5965], ["P", 0.1642, 0.5874, 0.4754], ["O", 0.4239, 0.5117, 0.9093], ["O", 0.5047, 0.88, 0.6153], ["O", 0.2959, 0.809, 0.6181], ["O", 0.1725, 0.7662, 0.8827], ["P", 0.3004, 0.7656, 0.8691], ["O", 0.8899, 0.7627, 0.7642], ["O", 0.1586, 0.8066, 0.9582], ["Si", 0.8898, 0.6242, 0.7562], ["Si", 0.65, 0.517, 0.7318], ["Si", 0.7979, 0.0677, 0.5974], ["O", 0.868, 0.1504, 0.6973], ["O", 0.607, 0.472, 0.7742], ["O", 0.5651, 0.4987, 0.6429]]}, "structure_after_r2scan": {"lattice_angstrom": [[11.592, 0.0, 0.0], [0.0, 11.592, 0.0], [0.0, 0.0, 34.239]], "sites_fractional": [["Ge", 0.9992, 0.9599, 0.4195], ["Ge", 0.2278, 0.2335, 0.4228], ["Ge", 0.9873, 0.4788, 0.4208], ["Ge", 0.241, 0.7771, 0.4222], ["Ge", 0.4778, 0.9239, 0.4347], ["Ge", 0.7717, 0.292, 0.4269], ["Ge", 0.5166, 0.4944, 0.4401], ["Ge", 0.7782, 0.7844, 0.421], ["Ge", 0.1206, 0.3687, 0.38], ["Sn", 0.3891, 0.1074, 0.3868], ["Ge", 0.1263, 0.8717, 0.3725], ["Sn", 0.3522, 0.5999, 0.4], ["Ge", 0.6223, 0.3836, 0.3858], ["Sn", 0.8714, 0.123, 0.3889], ["Ge", 0.6228, 0.8729, 0.3793], ["Sn", 0.8682, 0.6202, 0.3793], ["Ge", 0.9973, 0.2462, 0.3394], ["Ge", 0.2522, 0.0009, 0.3369], ["Ge", 0.999, 0.7481, 0.3361], ["Ge", 0.2499, 0.4943, 0.3407], ["Ge", 0.5032, 0.253, 0.3416], ["Ge", 0.7463, 0.0004, 0.3396], ["Ge", 0.4906, 0.7335, 0.3435], ["Ge", 0.7388, 0.4922, 0.3375], ["Ge", 0.125, 0.125, 0.2976], ["Ge", 0.375, 0.375, 0.2976], ["Ge", 0.125, 0.625, 0.2976], ["Ge", 0.375, 0.875, 0.2976], ["Ge", 0.625, 0.125, 0.2976], ["Ge", 0.875, 0.375, 0.2976], ["Ge", 0.625, 0.625, 0.2976], ["Ge", 0.875, 0.875, 0.2976], ["Ge", 0.0041, 0.9959, 0.2567], ["Ge", 0.2459, 0.2541, 0.2567], ["Ge", 0.0041, 0.4959, 0.2567], ["Ge", 0.2459, 0.7541, 0.2567], ["Ge", 0.5041, 0.9959, 0.2567], ["Ge", 0.7459, 0.2541, 0.2567], ["Ge", 0.5041, 0.4959, 0.2567], ["Ge", 0.7459, 0.7541, 0.2567], ["Ge", 0.125, 0.375, 0.213], ["Sn", 0.375, 0.125, 0.213], ["Ge", 0.125, 0.875, 0.213], ["Sn", 0.375, 0.625, 0.213], ["Ge", 0.625, 0.375, 0.213], ["Sn", 0.875, 0.125, 0.213], ["Ge", 0.625, 0.875, 0.213], ["Sn", 0.875, 0.625, 0.213], ["Ge", 0.0041, 0.2541, 0.1693], ["Ge", 0.2459, 0.9959, 0.1693], ["Ge", 0.0041, 0.7541, 0.1693], ["Ge", 0.2459, 0.4959, 0.1693], ["Ge", 0.5041, 0.2541, 0.1693], ["Ge", 0.7459, 0.9959, 0.1693], ["Ge", 0.5041, 0.7541, 0.1693], ["Ge", 0.7459, 0.4959, 0.1693], ["Ge", 0.125, 0.125, 0.1284], ["Ge", 0.375, 0.375, 0.1284], ["Ge", 0.125, 0.625, 0.1284], ["Ge", 0.375, 0.875, 0.1284], ["Ge", 0.625, 0.125, 0.1284], ["Ge", 0.875, 0.375, 0.1284], ["Ge", 0.625, 0.625, 0.1284], ["Ge", 0.875, 0.875, 0.1284], ["Ge", 0.0005, 0.0008, 0.0858], ["Ge", 0.2445, 0.2549, 0.0861], ["Ge", 0.0066, 0.4935, 0.0905], ["Ge", 0.255, 0.7457, 0.0884], ["Ge", 0.5039, 0.0036, 0.0868], ["Ge", 0.7506, 0.245, 0.0864], ["Ge", 0.5029, 0.496, 0.0864], ["Ge", 0.7447, 0.761, 0.0852], ["Ge", 0.1074, 0.3655, 0.0445], ["Sn", 0.3839, 0.1375, 0.0411], ["Ge", 0.1341, 0.8723, 0.0492], ["Sn", 0.3758, 0.6181, 0.0383], ["Ge", 0.633, 0.3794, 0.0457], ["Sn", 0.8453, 0.0945, 0.0372], ["Ge", 0.6186, 0.8892, 0.0391], ["Sn", 0.9012, 0.6448, 0.0488], ["Ge", 0.9477, 0.274, 0.0039], ["Ge", 0.2755, 0.9719, 0.0069], ["Ge", 0.0497, 0.7496, 0.9979], ["Ge", 0.2048, 0.5103, 0.0042], ["Ge", 0.5293, 0.2577, 0.9964], ["Ge", 0.6627, 0.0145, 0.976], ["Ge", 0.4809, 0.7774, 0.9982], ["Ge", 0.7804, 0.4947, 0.0128], ["O", 0.0046, 0.6037, 0.9051], ["O", 0.1953, 0.3363, 0.7095], ["Si", 0.8819, 0.1936, 0.8442], ["O", 0.394, 0.0914, 0.7605], ["O", 0.6514, 0.3873, 0.6965], ["O", 0.4342, 0.6766, 0.6446], ["O", 0.5038, 0.2119, 0.4373], ["O", 0.3178, 0.3132, 0.4562], ["O", 0.6545, 0.5726, 0.9083], ["P", 0.6312, 0.2442, 0.8664], ["O", 0.6653, 0.3462, 0.8937], ["P", 0.9854, 0.4916, 0.8877], ["Si", 0.2296, 0.0735, 0.9243], ["O", 0.1115, 0.6372, 0.6709], ["Si", 0.572, 0.438, 0.8158], ["P", 0.0074, 0.6035, 0.6406], ["O", 0.979, 0.5847, 0.7238], ["P", 0.9537, 0.9544, 0.8133], ["O", 0.9112, 0.809, 0.983], ["O", 0.3741, 0.8781, 0.9824], ["Si", 0.626, 0.3765, 0.6503], ["O", 0.4537, 0.4946, 0.8331], ["P", 0.4408, 0.2747, 0.469], ["O", 0.9168, 0.8373, 0.4308], ["P", 0.9641, 0.1781, 0.6856], ["O", 0.4886, 0.1216, 0.6959], ["O", 0.1642, 0.9671, 0.9035], ["O", 0.7389, 0.3809, 0.6236], ["O", 0.261, 0.0444, 0.5056], ["Si", 0.0994, 0.8489, 0.9155], ["O", 0.2618, 0.4068, 0.8552], ["O", 0.2393, 0.0667, 0.707], ["O", 0.9587, 0.4855, 0.6591], ["P", 0.4598, 0.1762, 0.6565], ["O", 0.5762, 0.3007, 0.8294], ["O", 0.0686, 0.5378, 0.607], ["O", 0.0506, 0.7858, 0.7206], ["O", 0.8258, 0.9738, 0.6294], ["O", 0.7412, 0.5665, 0.7295], ["O", 0.3719, 0.7996, 0.891], ["O", 0.8952, 0.3063, 0.8172], ["O", 0.5004, 0.3895, 0.4802], ["O", 0.1637, 0.3575, 0.6347], ["O", 0.1773, 0.5627, 0.5151], ["O", 0.0469, 0.3894, 0.9085], ["O", 0.2993, 0.6226, 0.8547], ["O", 0.1644, 0.724, 0.464], ["P", 0.6076, 0.7136, 0.4771], ["O", 0.0116, 0.2085, 0.7264], ["O", 0.7597, 0.3379, 0.5478], ["O", 0.0855, 0.941, 0.8264], ["O", 0.1917, 0.6263, 0.7397], ["Si", 0.0306, 0.4018, 0.6271], ["O", 0.599, 0.1616, 0.7586], ["O", 0.6804, 0.4969, 0.8377], ["O", 0.9269, 0.0859, 0.8177], ["O", 0.2278, 0.5279, 0.4409], ["O", 0.8615, 0.8982, 0.7016], ["Si", 0.93, 0.8381, 0.7373], ["O", 0.8607, 0.39, 0.9855], ["O", 0.7652, 0.7561, 0.9271], ["P", 0.4265, 0.7067, 0.5273], ["O", 0.2812, 0.0391, 0.8393], ["O", 0.5183, 0.7702, 0.4502], ["O", 0.7432, 0.1801, 0.8537], ["P", 0.3482, 0.4946, 0.8621], ["O", 0.4243, 0.1993, 0.5065], ["O", 0.9483, 0.3527, 0.5917], ["P", 0.4866, 0.1829, 0.7411], ["O", 0.6416, 0.1689, 0.9768], ["O", 0.4521, 0.3214, 0.9518], ["P", 0.3914, 0.7508, 0.6086], ["O", 0.727, 0.7698, 0.4717], ["O", 0.7137, 0.5925, 0.9802], ["O", 0.9614, 0.9419, 0.7676], ["O", 0.2688, 0.4421, 0.959], ["O", 0.4665, 0.5261, 0.9742], ["O", 0.8767, 0.8755, 0.833], ["Si", 0.9711, 0.4173, 0.8046], ["O", 0.4332, 0.6713, 0.5733], ["O", 0.6414, 0.0038, 0.5913], ["O", 0.72, 0.2859, 0.4778], ["O", 0.3709, 0.82, 0.5238], ["O", 0.5736, 0.729, 0.5204], ["P", 0.9125, 0.0612, 0.5172], ["O", 0.1712, 0.1932, 0.9093], ["O", 0.4359, 0.03, 0.556], ["P", 0.4828, 0.0169, 0.8997], ["O", 0.0516, 0.0678, 0.5222], ["O", 0.2268, 0.9641, 0.7723], ["Si", 0.2607, 0.3581, 0.6683], ["Si", 0.0453, 0.2496, 0.9156], ["O", 0.3499, 0.2494, 0.6559], ["O", 0.556, 0.9896, 0.9365], ["O", 0.2078, 0.0588, 0.9706], ["P", 0.7487, 0.2369, 0.5177], ["O", 0.4496, 0.0755, 0.628], ["P", 0.0926, 0.6564, 0.7159], ["Si", 0.5037, 0.988, 0.594], ["O", 0.9548, 0.1981, 0.8834], ["O", 0.0233, 0.4783, 0.8435], ["O", 0.4871, 0.9955, 0.4805], ["O", 0.5188, 0.5674, 0.706], ["P", 0.1423, 0.0622, 0.487], ["O", 0.0025, 0.2219, 0.9587], ["O", 0.8837, 0.1947, 0.5175], ["O", 0.3342, 0.4759, 0.6694], ["Si", 0.716, 0.4772, 0.8829], ["O", 0.5499, 0.1664, 0.8869], ["P", 0.2645, 0.0777, 0.7485], ["Si", 0.67, 0.6666, 0.9439], ["Si", 0.1239, 0.2809, 0.7448], ["Si", 0.8557, 0.8523, 0.942], ["O", 0.263, 0.8192, 0.8249], ["P", 0.2203, 0.9488, 0.8185], ["O", 0.1969, 0.1814, 0.7684], ["O", 0.7879, 0.975, 0.9486], ["O", 0.9277, 0.6997, 0.636], ["O", 0.4287, 0.2949, 0.7348], ["O", 0.0931, 0.6013, 0.9878], ["O", 0.1339, 0.1758, 0.4643], ["O", 0.6765, 0.1404, 0.531], ["Si", 0.8781, 0.0004, 0.6711], ["O", 0.885, 0.5108, 0.7854], ["O", 0.4078, 0.606, 0.5018], ["O", 0.8531, 0.4566, 0.8868], ["O", 0.0715, 0.373, 0.775], ["O", 0.1066, 0.9621, 0.4612], ["O", 0.3691, 0.076, 0.9169], ["Si", 0.4515, 0.5506, 0.6646], ["O", 0.0274, 0.5551, 0.4631], ["O", 0.8901, 0.3777, 0.4408], ["O", 0.3274, 0.8986, 0.434], ["O", 0.6235, 0.5865, 0.4636], ["O", 0.556, 0.7405, 0.9546], ["O", 0.8654, 0.0082, 0.5557], ["P", 0.3999, 0.4453, 0.9495], ["O", 0.0118, 0.0581, 0.6703], ["Si", 0.4057, 0.0573, 0.5115], ["O", 0.8769, 0.0052, 0.4811], ["O", 0.563, 0.2497, 0.6423], ["O", 0.9769, 0.2748, 0.658], ["O", 0.7991, 0.1777, 0.6009], ["O", 0.9621, 0.8681, 0.9112], ["Si", 0.8155, 0.3136, 0.5918], ["P", 0.1577, 0.5888, 0.474], ["O", 0.4078, 0.4892, 0.9041], ["O", 0.4804, 0.8564, 0.6079], ["O", 0.2715, 0.785, 0.6104], ["O", 0.1545, 0.7571, 0.8828], ["P", 0.2793, 0.7533, 0.8671], ["O", 0.8579, 0.7368, 0.7583], ["O", 0.1352, 0.8085, 0.9584], ["Si", 0.8617, 0.5986, 0.7497], ["Si", 0.622, 0.4934, 0.7263], ["Si", 0.7746, 0.0441, 0.5917], ["O", 0.8369, 0.1303, 0.6898], ["O", 0.5852, 0.4549, 0.77], ["O", 0.5369, 0.4749, 0.6368]]}, "definitions": "The barrier for holes is the channel's valence edge less the insulator's, and that for electrons is the insulator's conduction edge less the channel's. By our own rule, the glass's valence edge passes over one filled level for every 20 anions, which in oxides usually puts it 0.2 to 0.7 eV under the highest, and with nitrogen can put it further. Its conduction edge passes over up to as many empty levels that are spread over fewer than ten atoms.", "notes_on_the_results": {"caveats": ["The channel has next to no gap in this calculation, and any that the real one has would lower the barrier for electrons."], "why_null": "Most of this design's stacks have no gap, so charge can cross their interfaces and pin the line-up. The mean barriers are left null, as are those of each stack with no gap."}, "run_times": ["r²SCAN and HSE06 on the channel's crystal in our DFT code (8 atoms): 55 s on 16 vCPUs (Intel Xeon).", "melt, quench and vibrations of the glass with PET-MAD, 6 runs (117 atoms): 1,514 to 3,008 s each on 4 vCPUs (AMD EPYC, Intel Xeon).", "r²SCAN relaxation of the glass in our DFT code, 6 runs (117 atoms): 183 to 1,057 s each on 16 vCPUs (AMD EPYC).", "levels of the glass in our DFT code, once with HSE06 and twice with dielectric-dependent PBE0, 6 runs (117 atoms): 254 to 480 s each on 16 vCPUs (AMD EPYC).", "melt and quench of the insulator on the channel with PET-MAD, 10 runs (247 atoms): 591 to 1,438 s each on 16 vCPUs (AMD EPYC, Intel Xeon).", "r²SCAN relaxation of the stack in our DFT code, 10 runs (247 atoms): 266 to 717 s each on 16 vCPUs (AMD EPYC, Intel Xeon)."]}